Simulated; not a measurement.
{"formula": "Ce2Ta2O7Cl2", "space_group": "C2/m", "property": "altermagnetism and spin splitting", "method": {"name": "r²SCAN+U (U = 1 eV on Ce)", "program": "dft", "known_error": "Its classing of a given order agreed with a second analysis for all 137 antiferromagnets in our tests, so it is as sure as the calculated order and structure."}, "notes": ["These values belong to the calculated collinear order, which may well not be the real one, and another order would have others.", "The values leave out spin–orbit coupling.", "The remaining notes are on the crystal's structure and ground state.", "In our tests on UO₂, CeO₂ and CeF₃, the gap in r²SCAN+U was about 1 to 3 eV too narrow (against the measured gaps in Chen and Kaltsoyannis, J. Phys. Chem. C 126, 11426, 2022; Lukens et al., Chemical Science, 2023; and Itoh et al., Journal of Luminescence, 2009).", "r²SCAN+U can choose the wrong magnetic order, or give one to a crystal that really has none."], "caution": "The crystal's structure or ground state is in some doubt; see the notes after the results.", "structure": {"cell": {"a": 15.508, "b": 3.947, "c": 6.921, "beta": 113.51}, "sites": [["Ce", "4i", 0.3085, 0, 0.3375], ["Ta", "4i", 0.034, 0, 0.2975], ["O", "2a", 0, 0, 0], ["O", "4i", 0.0798, 0, 0.6513], ["O", "4i", 0.1733, 0, 0.4286], ["O", "4i", 0.4561, 0, 0.6678], ["Cl", "4i", 0.3224, 0, 0.933]], "relaxed_in": "r²SCAN+U (U = 1 eV on Ce)", "starting_structure": "a calculated one, made by putting other elements into a structure from the Materials Project or the Crystallography Open Database and relaxing it with the learned potential PET-OMat"}, "values": {"is_altermagnet": false, "largest_spin_moment_within_a_sphere_μB": 0.93}, "ground_state": {"method": "r²SCAN+U", "program": "dft", "energy_above_hull_meV_per_atom": 0, "magnetic_order": "antiferromagnetic", "kind_of_order_is_decided_in_this_method": false}, "notes_on_the_results": {"notes": ["In the calculated order, spins are opposed in 3/4 of the Ce–Ce pairs at 3.94 Å and in half at 4.72 Å. The real crystal's pattern can be another.", "It isn't an altermagnet, since a translation takes one spin's atoms to the other's, which makes the two spins' bands the same at every k-point. None of the orders that were searched is one.", "The remaining notes are on the crystal's structure and ground state.", "The magnetic order is undecided, since the lowest states are too close to rank with confidence."]}}